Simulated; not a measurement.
{"title": "A matched pair for the selective deposition of HfO₂: Hf(MeCp)₂Me(OMe), with no inhibitor, on Cu(111) and on Al₂O₃", "precursor": "Hf(MeCp)₂Me(OMe) [methoxo(methyl)bis(methylcyclopentadienyl)hafnium]", "series": ["Selective deposition: each precursor, with no inhibitor, on two surfaces. The first is bare Cu(111), and the second is amorphous Al₂O₃ with 7.2 OH per nm²", "Selective deposition: Hf(MeCp)₂Me(OMe) [methoxo(methyl)bis(methylcyclopentadienyl)hafnium], with no inhibitor, on two surfaces. The first is bare Cu(111), and the second is each member in turn"], "method": "Plane-wave PAW DFT, on periodic slabs. Learned potentials quenched any glass and proposed the poses and paths, and r²SCAN+rVV10 refined the lowest, so it gives the structures, bond lengths and charges. The other functionals' energies are single points on those structures, with hybrids only where the slab has a gap. A lower pose or path may exist, and only a few sorts of first reaction were searched.", "known_errors": "Such calculations failed our test of whether they predict a measured selectivity. A kinetic rule, which we fixed beforehand, turned their energies into a call of growth on one surface, on the other, or with no selectivity. It was right for 22 of 50 published cases (44%), where always saying “no selectivity” is right for 25. Of the 25 selective cases it got 6 and had 3 backwards, and it called 9 of the other 25 selective. Where all the functionals agreed it was right for 19 of 38. On 24 further cases it got 11, as does that same guess. This tests the slabs, the energies and that rule together, and says nothing of any one energy's accuracy. The simpler comparisons of rates that are given here weren't tested themselves, and neither they nor the methods' agreement should be read as a forecast of whether or where a film grows. Each surface is one small, ideal patch, which is taken to stay as it is. A rate is that of the most reactive site that was found, however scarce, so a face with few such sites can seem as reactive as one with many. Steps, grain boundaries, dirt, later reactions, the precursor's decomposition in the gas and the growth of nuclei are left out, so a ratio of first steps' rates isn't a film's selectivity. This method's transition states missed our check against measurements: r²SCAN+rVV10 put 18 of 19, mostly of small molecules on silicon and metals, lower against the gas than experiments do, and was off by 0.38 eV on average (76% of their mean size, or 3.7 decades in a rate at 250 °C), and rev-vdW-DF2 by 0.30 eV (59%). A second check judged r²SCAN+rVV10's mean errors by pass marks that we fixed beforehand. Its measurements are mostly of small molecules, and its desorptions mostly of weakly bound ones, near 200 K. The 55 free-energy barriers to desorption from metals were 22% off, mostly too high, which passes, but is no better than guessing one value for all (rev-vdW-DF2 was 30% off, mostly too low, and misses). Without Au and Ag r²SCAN+rVV10's error is 32%, which would miss. The 31 on bare oxides and graphite were 18% off, which passes (rev-vdW-DF2 was 29% off, and misses). The 20 prefactors of desorption were 1.5 decades off, mostly too high, which only just passes, but is no better than guessing one value for all. The 16 free-energy barriers to a first reaction on metals were 26% off, mostly too low, which misses (rev-vdW-DF2 was 26% off, mostly too low, and misses). The 14 free-energy barriers to a layer's decomposition on metals were 51% off, mostly too high, which misses, and is no better than guessing one value for all (rev-vdW-DF2 was 50% off, and misses). The worst was four times too high, in a perfect layer that left its fragments no free site, and 3 more layers gave no value. The 10 chances that a precursor reacts at a collision were 4.2 decades off, too high in 8, which misses, and is no better than guessing one value for all (rev-vdW-DF2 was 4.0 decades off, too high in 8, and misses). About half of those references are our estimates from the dose that saturates a face, whereas the calculation is for its best site. The 12 chances that H₂ or CH₄ reacts at a collision with a metal were 1.6 decades off, too high in 12, which passes (rev-vdW-DF2 was 1.0 decades off, too high in 10, and passes). The 43 full layers' densities were 27% off, which misses. On metals the outcome was right for 42 of 43 molecules that react on heating, and 18 of 27 that leave whole, which misses. Another 5 of its slowest cases hadn't ended. No rate was checked for a precursor of Mo, Ru or Hf, on a native oxide, or for any precursor on a layer. The Al₂O₃ slab isn't in its lowest form. The values here count from the slab as it was prepared, unless they say otherwise.", "definitions": "Energies are electronic ones, in eV, with no zero-point term. A binding energy, a top and a reaction energy count from the surface and the molecule apart, and are negative where they lie lower. A reaction's top is its highest saddle, or what stands in for one, and its products may lie higher still. Its barrier is that top above the whole molecule's bound state, as it's given. No barrier was searched between that state and the gas or a path's start, so the desorption barrier is taken as the binding's size. A reaction's values are those of the site where its path was followed, and its product may lie lower at another. A table of the fastest reaction's rates takes each method's own fastest at each temperature. A star marks what is bound to the surface, and ·H a molecule or ligand that has taken up a hydrogen.", "rates": {"about": "Rates are by transition-state theory, from each named method's energies on r²SCAN+rVV10's structures, with a value for each temperature. The spread is the range of the methods' logarithms. rev-vdW-DF2 and optB88-vdW are close kin, so their agreement shows little. Gases are ideal, with their translation, rigid rotation, symmetry number and spin. Calculated vibrations are r²SCAN+rVV10's harmonic ones, of the whole molecule and of the surface's light atoms that it engages. A small imaginary one counts as real, and any under 50 cm⁻¹ is raised to that. Estimated vibrations come from a rule of ours, which turns a gas's rigid motions into soft vibrations and is fitted to calculated ones, so their prefactors are only typical ones. On 919 calculated states, most of them outside that fit, it misses the free energy's thermal part by 12% on average (about 13-fold in a rate at 280 °C), and by far more with bulky ligands, so it's shifted to match a like calculated state where there is one. Every site is taken to cover 0.2 nm², to match the calculated one, to ignore its neighbours and to trap each molecule that strikes it while it's empty. Desorption follows from that by detailed balance. “At once” marks a constant over kT/h, about 10¹³ s⁻¹, where this theory fails and no spread is given. A reaction's rate is how fast an unreacted site is converted for good, if that were its only reaction. A product can fall back until its by-product leaves, or until a further step uses it up, which is assumed to take a second. Only the time that a site spends unreacted is counted, so a rate can exceed that step's. An H atom that splits off an arriving molecule on a metal is assumed not to return. The rate includes the wait for a molecule, so it can't exceed the collisions, and methods that all reach that limit may still differ on the barrier. Tunnelling, other conformers and a weakly bound molecule's free gliding are left out, so the spread isn't the whole error. These are single steps on an ideal face, and not rates of growth.", "celsius": [150, 250, 350], "pressures_Pa": {"precursor": 10}}, "surfaces": {"Cu(111)": {"is": "bare Cu(111)", "work_function_eV": {"r²SCAN+rVV10": 4.94}}, "Al₂O₃": {"is": "amorphous Al₂O₃ with 7.2 OH per nm²", "note": "This is one patch of 1.1 nm² of one glass, whose sites differ from each other and from other patches'.", "slab's_band_edges_from_the_vacuum_eV": {"r²SCAN+rVV10": {"highest_filled": -6.72, "lowest_empty": -2.13}, "HSE06-D3(BJ)": {"highest_filled": -7.6, "lowest_empty": -1.92}}}}, "precursor_on_the_clean_surfaces": {"Cu(111)": {"cell": "1.48 nm², 108 atoms before the gas, 3×3 k-points and 540 eV", "whole_molecule": {"held_by": "no bond or hydrogen bond, going by distances", "shortest_distances_Å": {"its H to the face's Cu": 1.98}, "bader_charge_of_the_bound_molecule_e": 0.03, "binding_energy_eV": {"r²SCAN+rVV10": -1.19, "rev-vdW-DF2": -0.87, "optB88-vdW": -1.08, "spread": "0.32 eV (27%)"}, "vibrations": "calculated", "desorption": {"log10_prefactor_per_second_at_250_C": 18.1, "log10_rate_constant_per_second": {"r²SCAN+rVV10": [4.6, 7.2, 9.0], "rev-vdW-DF2": [8.3, 10.2, 11.5], "optB88-vdW": [5.9, 8.3, 9.8], "spread": [3.7, 3.0, 2.5]}}}, "fastest_reaction_by_r²SCAN+rVV10_at_250_C": {"equation": "Hf(MeCp)₂Me(OMe) → C₁₄H₁₉HfO* + H*, by C–H scission", "doubts": ["Some of these results are doubtful; see the notes after them."], "sort": "scission of one of its C–H bonds", "lengths_at_its_top_Å": {"C–H, parting": 1.7}, "bader_charge_of_the_gas's_atoms_at_its_end_e": -0.62, "barrier_eV": {"r²SCAN+rVV10": 1.13, "rev-vdW-DF2": 1.34, "optB88-vdW": 1.42, "spread": "0.29 eV (26%)"}, "reaction_energy_eV": {"r²SCAN+rVV10": -1.23, "rev-vdW-DF2": -0.53, "optB88-vdW": -0.6, "spread": "0.70 eV (57%)"}, "vibrations": "calculated", "log10_prefactor_per_second_at_250_C": 10.9, "notes_on_the_results": {"doubts": ["By r²SCAN+rVV10 at 250 °C its H could return within a second, so its rate holds only if that H is carried off.", "Its reaction energy is that of a lower form of the product, to which no way was calculated."]}}, "log10_rate_of_the_fastest_reaction_per_site_per_second": {"r²SCAN+rVV10": [-1.3, -1.9, -2.1], "rev-vdW-DF2": [-7.6, -6.8, -6.2], "optB88-vdW": [-6.1, -5.6, -5.2], "spread": [6.3, 4.9, 4.1]}, "other_reactions": [{"equation": "Hf(MeCp)₂Me(OMe) → Hf(MeCp)₂(OMe)* + Me*", "doubts": ["Some of these results are doubtful; see the notes after them."], "r²SCAN+rVV10": {"reaction_energy_eV": -1.2}, "notes_on_the_results": {"doubts": ["Its top is a constrained structure, and no saddle.", "At 250 °C its product mostly falls back."]}}]}, "Al₂O₃": {"cell": "2.22 nm², 222 atoms before the gas, 1×1 k-points and 540 eV", "doubts": ["Some of these results are doubtful; see the notes after them."], "whole_molecule": {"held_by": "1 bond between its O and the face's Al and 1 bond between its Hf and the face's O", "shortest_distances_Å": {"its O to the face's Al": 1.86, "its Hf to the face's O": 2.15}, "its_most_stretched_bond": "Hf–O, by 19%", "bader_charge_of_the_bound_molecule_e": -0.09, "binding_energy_eV": {"r²SCAN+rVV10": -1.46, "rev-vdW-DF2": -1.17, "optB88-vdW": -1.53, "HSE06-D3(BJ)": -1.51, "ωB97M-V": -1.59, "spread": "0.42 eV (29%)"}, "vibrations": "calculated", "desorption": {"log10_prefactor_per_second_at_250_C": 22.7, "log10_rate_constant_per_second": {"r²SCAN+rVV10": [7.1, 10.1, 12.1], "rev-vdW-DF2": [10.5, 12.9, "at once"], "optB88-vdW": [6.3, 9.4, 11.5], "HSE06-D3(BJ)": [6.4, 9.6, 11.6], "ωB97M-V": [5.5, 8.8, 11.0], "spread": [5.0, 4.1, null]}}}, "fastest_reaction_by_r²SCAN+rVV10_at_250_C": {"equation": "O–H* + Hf(MeCp)₂Me(OMe) → O–Hf(MeCp)₂(OMe)* + CH₄", "sort": "exchange of its Me with the face's O–H", "lengths_at_its_top_Å": {"O–H, parting": 1.16, "Hf–C, parting": 2.57, "H–C, forming": 1.44, "Hf–O, forming": 2.06}, "barrier_eV": {"r²SCAN+rVV10": 0.68, "rev-vdW-DF2": 0.62, "optB88-vdW": 0.65, "HSE06-D3(BJ)": 0.71, "ωB97M-V": 0.82, "spread": "0.20 eV (29%)"}, "reaction_energy_with_the_by_product_in_the_gas_eV": {"r²SCAN+rVV10": -2.42, "rev-vdW-DF2": -2.25, "optB88-vdW": -2.55, "HSE06-D3(BJ)": -2.49, "ωB97M-V": -2.41, "spread": "0.30 eV (12%)"}, "desorption_barrier_of_the_by_product_eV": {"r²SCAN+rVV10": 0.27, "rev-vdW-DF2": 0.24, "optB88-vdW": 0.34, "HSE06-D3(BJ)": 0.28, "ωB97M-V": 0.3, "spread": "0.10 eV (37%)"}, "vibrations": "calculated", "log10_prefactor_per_second_at_250_C": 13.2}, "log10_rate_of_the_fastest_reaction_per_site_per_second": {"r²SCAN+rVV10": [3.5, 1.8, 0.6], "rev-vdW-DF2": [0.8, -0.4, -1.1], "optB88-vdW": [4.0, 2.9, 1.8], "HSE06-D3(BJ)": [3.8, 2.4, 1.3], "ωB97M-V": [3.4, 2.0, 0.9], "spread": [3.2, 3.3, 2.9]}, "other_reactions": [{"equation": "O–H* + Hf(MeCp)₂Me(OMe) → O–Hf(MeCp)₂Me* + MeOH", "r²SCAN+rVV10": {"reaction_energy_with_the_by_product_in_the_gas_eV": -0.82}, "notes_on_the_results": {"doubts": ["A path with a saddle 0.10 eV lower was passed over, for its poorer product or its other stages."]}}, {"equation": "Hf(MeCp)₂Me(OMe) → Hf(MeCp)₂(OMe)* + Me*", "r²SCAN+rVV10": {"reaction_energy_eV": -0.76}, "notes_on_the_results": {"doubts": ["At 250 °C its product mostly falls back."]}}], "notes_on_the_results": {"doubts": ["The face has rearranged under the bound molecule, in that 1 of its Al–O bonds parted. The binding includes that, and no barrier to it was searched for."]}}}, "comparison": {"about": "These are calculated steps on ideal slabs, and no forecast of whether or where a film grows, even where the methods agree. A rule that we built on such steps called 22 of 50 published cases of selective deposition rightly (44%), where always saying “no selectivity” gets 25. What follows comes from the same states as the rates above. The precursor's uptake is how often an empty site gains it for at least a second. Where the bound molecule stays that long, every collision is assumed to count, less any that a calculated saddle before that state turns back. Otherwise it's the collisions times the chance of its likeliest reaction that leaves its central atom there. It has a range where a product can fall back or carry that atom off, or where the whole molecule, if it ignored its neighbours, would fill most sites but leaves within a second, as the further step that uses that state up takes a second or no time. Where r²SCAN+rVV10 has a by-product leave within that second, its calculated exit is the further step, and gives no range.", "log10_of_the_precursor's_uptake_on_Cu(111)_over_that_on_Al₂O₃": {"r²SCAN+rVV10": ["-4.6 to 0.6", "-3.7 to 1.3", "-2.7 to 1.5"], "rev-vdW-DF2": ["-8.4 to -0.2", "-6.4 to 0.3", "-5.1 to 0.5"], "optB88-vdW": ["-10.2 to -2.0", "-8.6 to -1.9", "-7.0 to -1.4"], "spread": [5.6, 4.9, 4.3]}, "at_250_C": "By r²SCAN+rVV10, on Cu(111) the precursor is taken up by reacting (Hf(MeCp)₂Me(OMe) → C₁₄H₁₉HfO* + H*, by C–H scission), at about 10^-2 s⁻¹, or at very roughly 10^3 s⁻¹ if the product of another path (Hf(MeCp)₂Me(OMe) → Hf(MeCp)₂(OMe)* + Me*), which can fall back, is used up at once. On Cu(111) that holds only if the H that it loses doesn't return. On Al₂O₃ the precursor is taken up by reacting (O–H* + Hf(MeCp)₂Me(OMe) → O–Hf(MeCp)₂(OMe)* + CH₄), at about 10^2 s⁻¹. Its calculated uptake is left undecided between the two by r²SCAN+rVV10 and rev-vdW-DF2, but at least tenfold faster on Al₂O₃ by optB88-vdW."}, "run_times": {"about": "Measured hours of all the calculations that this pair draws on, most of which other records share. A card is a GPU.", "programs": ["dft", "dft", "PET-MAD-S 1.6.0", "dft-python", "simple-dftd3 1.7"], "r²SCAN+rVV10": {"core_hours": 1907.86}, "rev-vdW-DF2": {"core_hours": 79.85}, "optB88-vdW": {"core_hours": 69.45}, "HSE06-D3(BJ)": {"core_hours": 0.08, "card_hours": 0.09}, "ωB97M-V": {"core_hours": 0.3, "card_hours": 0.33}, "searches, and other runs": {"core_hours": 452.2, "card_hours": 0.23}}}